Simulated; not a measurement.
{"formula": "In2Ta2NbS6", "space_group": "R32", "property": "orbital make-up of the electronic states", "method": {"name": "r²SCAN, with Löwdin's projections of the states", "program": "our DFT code", "known_error": "In our tests on 61 crystals, our DFT code and VASP agreed within 0.05 eV on a centre and 1 point on a share nine times in ten, but another choice of orbitals often changes a share by 10 to 60% of itself, and typically moves a centre by 0.1 eV, or by 0.3 for an early metal's d and 0.7 for a metal's p."}, "notes": ["Our DFT code projects the states on free atoms' orbitals, made orthogonal by Löwdin's method, and our own script averages over energy, so counts and shares are approximate.", "A shell's centre is the mean energy of the middle 80% of its filled states, over all its element's atoms, and its marks are the means around their 10% and 90% points. Its count includes its share of the bonds, so a formally empty shell has one too.", "Energies are from the Fermi level, and states are counted down to −17 eV. A shell may have gaps between its marks, so its centre is a mean and needn't be a level. Weight in a distant band can pull a mark far out, and the centre too.", "Densities of states are of both spins, and are converged to about 5%, except beside narrow peaks and in dips. Those at the Fermi level are averaged over about 0.1 eV, so beside a steep edge they take in its tail.", "The rest of the states lies in shells that aren't named, such as most elements' outer s, or in no orbital, as between the atoms. Most metals' empty p shells aren't projected on, so their neighbours' counts and shares take in part of that weight.", "These states are calculated without spin–orbit coupling, which would split In 5p and Ta 5d."], "caution": "The crystal's structure or ground state is in some doubt; see the notes after the results.", "structure": {"cell": {"a": 5.806, "c": 25.418}, "sites": [["In", "6c", 0, 0, 0.1416], ["Ta", "6c", 0, 0, 0.3332], ["Nb", "3a", 0, 0, 0], ["S", "18f", 0.0006, 0.3381, 0.061]], "relaxed_in": "r²SCAN", "starting_structure": "a calculated one, made by putting other elements into a structure from the Materials Project or the Crystallography Open Database and relaxing it with the learned potential PET-OMat"}, "values": {"filled_shells": {"In 5s": {"electrons_per_atom": 1.7, "centre_eV": -3.79, "lower_mark_eV": -7.0, "upper_mark_eV": -1.2}, "In 5p": {"electrons_per_atom": 1.1, "centre_eV": null, "lower_mark_eV": null, "upper_mark_eV": -1.1}, "Ta 5d": {"electrons_per_atom": 3.9, "centre_eV": null, "lower_mark_eV": null, "upper_mark_eV": -0.4}, "Nb 4d": {"electrons_per_atom": 4.1, "centre_eV": null, "lower_mark_eV": null, "upper_mark_eV": -0.4}, "S 3p": {"electrons_per_atom": 4.5, "centre_eV": -3.9, "lower_mark_eV": -6.1, "upper_mark_eV": -2.0}}, "states_at_the_fermi_level_per_eV_per_atom": 0.25, "mean_states_per_eV_per_atom_in_ranges_from_the_fermi_level": {"−1.5 to 0 eV": 0.41, "−0.3 to 0 eV": 0.31, "0 to 0.3 eV": 0.19, "0 to 1.5 eV": 0.15}, "shares_at_the_fermi_level_percent": {"Ta 5d": 48, "Nb 4d": 28, "S 3p": 15, "In 5p": 4, "In 5s": 1, "the rest": 4}, "states_at_the_fermi_level_per_eV_per_atom_of_its_element": {"In 5s": 0.02, "In 5p": 0.052, "Ta 5d": 0.65, "Nb 4d": 0.76, "S 3p": 0.068}}, "ground_state": {"method": "r²SCAN", "program": "our DFT code", "energy_above_hull_meV_per_atom": 2, "magnetic_order": "none"}, "notes_on_the_results": {"notes": ["Part of In 5p lies far down, among the s bands, which pull its lower mark down to −13.7 eV, and can pull its centre too, which comes out at −4.73 eV, so neither is given as a value.", "Part of Ta 5d lies far down, among the s bands, which pull its lower mark down to −9.6 eV, and can pull its centre too, which comes out at −3.25 eV, so neither is given as a value.", "Part of Nb 4d lies far down, among the s bands, which pull its lower mark down to −9.3 eV, and can pull its centre too, which comes out at −3.01 eV, so neither is given as a value.", "Within 1.5 eV of the Fermi level the density of states, per eV and atom and averaged over about 0.1 eV, is highest (0.79) at −0.60 eV. It stays above half of that from −0.88 to −0.28 eV. Unaveraged, it is under 0.002, as in a gap or a very light band, from about +0.93 to +1.13 eV.", "The remaining notes are on the crystal's structure and ground state.", "The crystal's relaxation moved far from the starting structure."]}, "run_times": {"this_property": ["Our DFT code, r²SCAN single point with density of states (11 atoms, 7×7×7 k-mesh, 13×13×13 k-mesh for the density of states): 50 s on 16 vCPUs (AMD EPYC)."]}}